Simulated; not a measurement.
{"formula": "Ag2CdI4", "space_group": "I-42m", "property": "orbital make-up of the electronic states", "method": {"name": "r²SCAN+rVV10, with Löwdin's projections of the states", "program": "our DFT code", "known_error": "In our tests on 61 crystals, our DFT code and VASP agreed within 0.05 eV on a centre and 1 point on a share nine times in ten, but another choice of orbitals often changes a share by 10 to 60% of itself, and typically moves a centre by 0.1 eV, or by 0.3 for an early metal's d and 0.7 for a metal's p."}, "notes": ["Our DFT code projects the states on free atoms' orbitals, made orthogonal by Löwdin's method, and our own script averages over energy, so counts and shares are approximate.", "A shell's centre is the mean energy of the middle 80% of its filled states, over all its element's atoms, and its marks are the means around their 10% and 90% points. Its count includes its share of the bonds, so a formally empty shell has one too.", "In our tests against measurement (in arXiv:1505.05245 and arXiv:2007.11150), r²SCAN put the d states of Zn and Cd 1.6 to 3.2 eV too high.", "Energies are from the valence-band top, and states are counted down to −12 eV, or −17 for Cd 4d and I 5p. A shell may have gaps between its marks, so its centre is a mean and needn't be a level. Weight in a distant band can pull a mark far out, and the centre too.", "The shares of the highest filled and the lowest empty state are means over any states that are degenerate with them. Those within 0.3 eV can differ, since a flatter band nearby can outweigh that state.", "These states are calculated without spin–orbit coupling, which would split I 5p.", "The remaining notes are on the crystal's structure and ground state.", "r²SCAN+rVV10 puts Cu's and Ag's filled d levels too high, so such a compound's gap is typically 1 to 2 eV too narrow, and can close.", "With spin–orbit coupling a gap in r²SCAN+rVV10 is usually too narrow, so it needn't be nearer the real one than the gap without."], "caution": "Some of these results are doubtful; see the notes after them.", "structure": {"cell": {"a": 6.386, "c": 12.574}, "sites": [["Ag", "4d", 0, 0.5, 0.25], ["Cd", "2a", 0, 0, 0], ["I", "8i", 0.2339, 0.2339, 0.384]], "relaxed_in": "r²SCAN+rVV10", "starting_structure": "a calculated one from the Materials Project"}, "values": {"filled_shells": {"Ag 4d": {"electrons_per_atom": 9.9, "centre_eV": -2.82, "lower_mark_eV": -3.7, "upper_mark_eV": -1.1}, "Cd 4d": {"electrons_per_atom": 10.0, "centre_eV": -8.29, "lower_mark_eV": -8.3, "upper_mark_eV": -8.3}, "I 5p": {"electrons_per_atom": 5.5, "centre_eV": -2.17, "lower_mark_eV": -3.9, "upper_mark_eV": -0.5}}, "shares_within_0.3_eV_of_the_valence_band_top_percent": {"I 5p": 74, "Ag 4d": 24, "Cd 4d": 1, "the rest": 1}, "shares_within_0.3_eV_of_the_conduction_band_bottom_percent": {"I 5p": 21, "the rest": 79}, "shares_of_the_highest_filled_state_percent": {"I 5p": 75, "Ag 4d": 23, "Cd 4d": 1, "the rest": 1}, "shares_of_the_lowest_empty_state_percent": {"I 5p": 16, "the rest": 84}}, "ground_state": {"method": "r²SCAN+rVV10", "program": "our DFT code", "energy_above_hull_meV_per_atom": 21, "magnetic_order": "none"}, "notes_on_the_results": {"notes": ["The rest of the states lies in shells that aren't named, such as most elements' outer s, or in no orbital, as between the atoms. At the conduction-band bottom it is so large that the named shells are a poor description. Most metals' empty p shells aren't projected on, so their neighbours' counts and shares take in part of that weight."]}, "run_times": {"this_property": ["Our DFT code, r²SCAN+rVV10 single point with density of states (7 atoms, 5×5×5 k-mesh, 10×10×10 k-mesh for the density of states): 28 s on 16 vCPUs (AMD EPYC)."]}}